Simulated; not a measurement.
{"formula": "CrO3", "space_group": "Ama2", "property": "piezoelectric response", "method": {"name": "r²SCAN+rVV10, from the Berry phases and stresses of strained cells, the Born charges and the vibrations at Γ, at 0 K, with the response to a field in r²SCAN", "program": "dft", "known_error": "In our tests of r²SCAN on three crystals like wurtzite, d₃₃ was 2 to 20% from the measured one, and a soft crystal's coefficients, or those whose electrons' and atoms' parts largely cancel, can be much further off."}, "notes": ["The coefficients are the independent ones of one domain, in Voigt's notation, with x along a and y in the plane of a and b. e is for a held strain, and d for a free crystal.", "The remaining notes are on the crystal's structure and ground state.", "The gap in r²SCAN+rVV10 is typically 20 to 30% too narrow, by our tests."], "caution": "Some of these results are doubtful; see the notes after them.", "structure": {"cell": {"a": 5.684, "b": 8.253, "c": 4.683}, "sites": [["Cr", "4b", 0.25, 0.1033, 0], ["O", "4a", 0, 0, 0.1158], ["O", "4b", 0.25, 0.1192, 0.6679], ["O", "4b", 0.25, 0.2778, 0.1313]], "relaxed_in": "r²SCAN+rVV10", "starting_structure": "a calculated one from the Materials Project"}, "values": {"largest_longitudinal_e_C_per_m2": 0.24, "largest_longitudinal_d_pC_per_N": null, "largest_shear_d_pC_per_N": null, "size_of_hydrostatic_d_pC_per_N": 0.7, "largest_longitudinal_g_mV_m_per_N": null, "largest_thickness_coupling_k2_percent": 5.1, "largest_shear_thickness_coupling_k2_percent": null, "largest_clamped_film_e31f_C_per_m2": 0.31, "largest_harvesting_figure_GPa": null, "e_C_per_m2": {"e15": -0.14, "e24": 0.16, "e31": 0.13, "e32": 0.15, "e33": -0.23}, "d_pC_per_N": null, "elastic_constants_GPa": {"C11": 110, "C12": 12.1, "C13": 9.7, "C22": 23.7, "C23": 14.2, "C33": 29.8, "C44": 2.8, "C55": 8.0, "C66": 12.9}}, "ground_state": {"method": "r²SCAN+rVV10", "program": "dft", "energy_above_hull_meV_per_atom": 43, "magnetic_order": "none"}, "notes_on_the_results": {"notes": ["Strain coefficients, for a free crystal, as calculated but too unsure to count: d₁₅ = −17.5, d₂₄ = 56.9, d₃₁ = 0.9, d₃₂ = 15.2 and d₃₃ = −15.4 pC/N.", "The longitudinal e is largest in size along c, at −0.24 C/m². Of that, +0.44 comes from the electrons with the atoms held, and −0.68 from the atoms' shifts, to which the vibration at 1068 cm⁻¹ (79% O and 21% Cr, by kinetic energy) gives −0.44.", "A plate's most nearly longitudinal thickness vibration has a coupling k² of up to 5.1%, with the plate's normal along c. Along it, the static permittivity with the cell held is 3.9, and the stiffness against stretching is 30 GPa. A shear thickness vibration's k² is too unsure to count as a result, since a small error in the forces would change it by more than a quarter.", "In a film that its substrate holds in the plane, the transverse coefficient e₃₁,f, which is the charge on its faces for a stretch in the plane, is up to 0.31 C/m² in size, with the film's normal along (x, y, z) = (0.00, 0.93, 0.37). With that normal, e₃₁,f is −0.31 C/m² for a stretch along (x, y, z) = (0.00, −0.37, 0.93), against −0.01 for one across that. Of the −0.31, +0.67 comes from the electrons with the atoms held, and −0.98 from the atoms' shifts. Its square over the permittivity is too unsure to count as a result, since a small error in the forces would change that by more than a quarter.", "The strain coefficients d are too unsure to count one by one, since together they would change by more than a quarter with C₁₁, C₂₂, … C₆₆ each 1 GPa stiffer and the vibrations stiffer by their likely error. Most of that change comes from the elastic constants. So stiffened, the largest longitudinal d would be 14.2 pC/N, a plate's largest voltage coefficient g would be 336 mV m/N and the largest shear coefficient would be 30.4 pC/N. The hydrostatic coefficient, which is the polarisation that an equal pressure on all sides gives, is less sensitive, and is 0.7 pC/N in size. For a field along the polar axis, in whichever sense gives the larger result, the least of the three principal strain coefficients is −15.2 pC/N.", "Those oversensitive figures came out as follows: the shear k² 18.8%, e₃₁,f²/ε 2.4 GPa, the largest longitudinal d 25.2 pC/N, a plate's largest g 549.7 mV m/N and the largest shear coefficient 56.9 pC/N."]}, "run_times": {"this_property": ["r²SCAN+rVV10 finite-difference Γ-point phonons with their ground state (8 atoms, 144 k-points): 34 s on 16 vCPUs (AMD EPYC).", "r²SCAN DFPT permittivity and Born charges with their ground state (8 atoms, 144 k-points, further k-points of its own for the field's response): 9 s on 16 vCPUs (AMD EPYC).", "r²SCAN+rVV10 single point with Berry-phase polarisation, 7 runs (8 atoms, 180 k-points): 23 to 39 s each on 4 vCPUs (AMD EPYC), summing to 3.5 min.", "Together these used 26 vCPU-minutes."]}}